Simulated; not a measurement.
{"formula": "BaSrSn", "space_group": "Pnma", "property": "relaxed structure and formation energy", "method": {"name": "r²SCAN", "program": "dft", "known_error": "On alloys and other crystals with few anions or none in our tests, it missed measured formation enthalpies by 0.05 eV per atom and volumes by 1.5% on average. Its competing phases and elements may have used one too. Put on one zero, their energies agreed within 0.13 meV per atom in nine of ten, but about one magnetic run in fifty ended in another state."}, "notes": ["A learned potential took the relaxation's first steps, and DFT finished it. No distortion of lower symmetry was looked for, except any that an order of spins or orbitals brings, so the crystal may be unstable against one.", "The values with spin–orbit coupling rest on a further run, with no atom moved. All the others leave it out.", "The hull is built from a list of measured and predicted phases of these elements, in the same method. Most of those were relaxed by a learned potential and then loosely by DFT, which in a few left the potential's cell as it was.", "Our list of phases has no other structure of this formula, so none was compared."], "caution": "Some of these results are doubtful; see the notes after them.", "structure": {"cell": {"a": 8.955, "b": 5.484, "c": 10.153}, "sites": [["Ba", "4c", 0.0228, 0.25, 0.1797], ["Sr", "4c", 0.1474, 0.25, 0.5754], ["Sn", "4c", 0.2643, 0.25, 0.8944]], "relaxed_in": "r²SCAN", "before_relaxation": {"source": "a calculated one from the Alexandria database", "space_group": "Pnma", "cell": {"a": 8.957, "b": 5.486, "c": 10.228}, "sites": [["Ba", "4c", 0.0239, 0.25, 0.1793], ["Sr", "4c", 0.1472, 0.25, 0.5741], ["Sn", "4c", 0.2627, 0.25, 0.8927]]}}, "values": {"formation_energy_eV_per_atom": -0.791, "energy_above_hull_meV_per_atom": 0, "cohesive_energy_eV_per_atom": 3.16, "band_gap_eV": 0.31, "gap_is_direct": true, "least_direct_gap_eV": 0.31, "density_g_per_cm3": 4.58, "volume_Å3_per_atom": 41.55, "magnetic_order": "none", "formation_energy_with_spin_orbit_eV_per_atom": -0.793, "band_gap_with_spin_orbit_eV": 0.3, "least_direct_gap_with_spin_orbit_eV": 0.3, "dimensions_of_bonding": 3, "is_polar": false, "nearest_neighbours_Å": {"Sr–Sn": 3.39, "Ba–Sn": 3.62}, "neighbours": {"Ba": "5 Sn (1 at 3.62, 2 at 3.83 and 2 at 3.99 Å) and 6 Sr (2 at 4.00, 3 at 4.17 and 1 at 4.24 Å)", "Sr": "4 Sn (2 at 3.39, 1 at 3.40 and 1 at 3.44 Å), 6 Ba (2 at 4.00, 3 at 4.17 and 1 at 4.24 Å) and 2 Sr at 4.10 Å", "Sn": "4 Sr (2 at 3.39, 1 at 3.40 and 1 at 3.44 Å) and 5 Ba (1 at 3.62, 2 at 3.83 and 2 at 3.99 Å)"}, "lowest_mixture_of_other_formulas": [{"formula": "BaSr3Sn2", "space_group": "Pmc2_1", "share_of_atoms": 0.667, "formation_energy_eV_per_atom": -0.768, "structure_is_from": "Alexandria"}, {"formula": "Ba2Sn", "space_group": "Pnma", "share_of_atoms": 0.333, "formation_energy_eV_per_atom": -0.769, "structure_is_from": "the Materials Project"}], "energy_above_that_mixture_meV_per_atom": -23}, "notes_on_the_results": {"notes": ["With a gap as narrow as this crystal's, r²SCAN can put the wrong valley lowest, as it does in Ge.", "The formation energy is relative to bcc Ba, fcc Sr (ferromagnetic in r²SCAN, unlike the real metal; the moments lower it by about 8 meV per atom) and grey Sn.", "The relaxed crystal is itself among the listed phases, one built by analogy with a form of BaCaSn.", "No moments survive from a start with parallel spins.", "The band gap is direct, at Γ.", "Spin–orbit coupling changes the gap little, and narrows the direct gaps little on average, so the bands are taken not to be inverted by it.", "In r²SCAN, a gap as narrow as this crystal's is often half the real one, or less."]}, "run_times": {"relaxation_and_ground_state": ["The learned potential PET-MAD, first guess at the structure, which DFT may not use (12 atoms): 14 s on 4 vCPUs (AMD EPYC).", "r²SCAN single point, 4 runs (12 atoms, 24 k-points): from 10 s (light settings) to 27 s (spin-polarised) on 4 vCPUs (AMD EPYC), summing to 68 s.", "r²SCAN relaxation, 2 runs (12 atoms): 11 s (54 k-points, 5 steps) and 13 s (90 k-points, 2 steps) on 16 vCPUs (AMD EPYC).", "r²SCAN single point with band energies (12 atoms, 54 k-points, bands at 68 k-points): 17 s on 16 vCPUs (AMD EPYC).", "r²SCAN single point with band energies (12 atoms, 54 k-points, bands at 4 k-points): 15 s on 4 vCPUs (AMD EPYC).", "r²SCAN+SOC single point with band energies, 2 runs (12 atoms, 24 k-points): 18 s (bands at 11 k-points) and 24 s (with a search for the band edges over many further k-points) on 16 vCPUs (AMD EPYC).", "Together these used 29 vCPU-minutes."]}}